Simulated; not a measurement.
{"formula": "YZr2Co9", "space_group": "R-3m", "property": "relaxed structure and formation energy", "method": {"name": "r²SCAN", "program": "dft", "known_error": "On magnetic metals in our tests, it missed measured formation enthalpies by 0.08 eV per atom and volumes by 2% on average. Its competing phases and elements may have used any of our builds. Put on one zero, their energies agreed within 0.13 meV per atom in nine of ten, but about one magnetic run in fifty ended in another state."}, "notes": ["A learned potential took the relaxation's first steps, and DFT finished it. No distortion of lower symmetry was looked for, except any that an order of spins or orbitals brings, so the crystal may be unstable against one.", "The hull is built from a list of measured and predicted phases of these elements, in the same method. Most of those were relaxed by a learned potential and then loosely by DFT, which in a few left the potential's cell as it was.", "In our tests the cohesive energies of 22 transition metals missed by 0.4 eV per atom on average, and a compound carries its elements' errors in proportion.", "The states at the Fermi level are averaged over about 0.1 eV.", "A label such as Co1 counts that element's sites, in the structure's order.", "The formation energy is relative to hcp Y (ferromagnetic in r²SCAN, unlike the real metal; the moments lower that metal by about 40 meV per Y atom), ω-Zr (lower in r²SCAN than its usual form) and ferromagnetic fcc Co (lower in r²SCAN than its usual form).", "r²SCAN puts the magnetic metals Cr, Fe and Co too low in energy beside many of their compounds, so one that has been made can seem unstable, most of all where that element is among its competing phases. In our tests, the formation energies of CoSb, Co₂P, Zr₂Co, HfCo₂, FeGe, FeSi and Cr₃Si lay about 0.1 to 0.2 eV per atom above measured ones, but those of Pt's alloys with Cr or Fe (CrPt₃, FePt, FePt₃ and Fe₃Pt) lay about as far below.", "r²SCAN can give a metal moments that are too large, or that the real one lacks, and can choose the wrong order."], "caution": "Some of these results are doubtful; see the notes after them.", "values": {"formation_energy_eV_per_atom": -0.153, "energy_above_hull_meV_per_atom": 35, "cohesive_energy_eV_per_atom": 4.99, "band_gap_eV": 0.0, "states_at_fermi_level_per_eV_per_atom": 1.07, "unenhanced_sommerfeld_coefficient_mJ_per_K2_per_mol_of_atoms": 2.53, "density_g_per_cm3": 8.07, "volume_Å3_per_atom": 13.75, "magnetic_order": "ferromagnetic", "kind_of_order_is_decided_in_this_method": true, "net_moment_μB_per_formula_unit": 11.47, "dimensions_of_bonding": 3, "is_polar": false, "nearest_neighbours_Å": {"Co–Co": 2.39, "Zr–Co": 2.81, "Y–Co": 2.83}, "neighbours": {"Y": "18 Co (6 at 2.83 and 12 at 3.16 Å) and 2 Zr at 3.36 Å", "Zr": "12 Co (6 at 2.81, 3 at 2.89 and 3 at 2.94 Å), 3 Zr at 3.08 Å and 1 Y at 3.36 Å", "Co1": "6 Co at 2.42 Å and 6 Zr at 2.89 Å [icosahedron]", "Co2": "9 Co (3 at 2.39, 3 at 2.50 and 3 at 2.84 Å) and 3 Y at 2.83 Å", "Co3": "7 Co at 2.39 to 2.50 Å, 3 Zr (2 at 2.81 and 1 at 2.94 Å) and 2 Y at 3.16 Å [icosahedron]"}, "lowest_mixture_of_other_formulas": [{"formula": "Zr6Co23", "space_group": "Fm-3m", "share_of_atoms": 0.616, "formation_energy_eV_per_atom": -0.195, "structure_is_from": "the Materials Project"}, {"formula": "Y3Co8", "space_group": "Im-3m", "share_of_atoms": 0.306, "formation_energy_eV_per_atom": -0.14, "structure_is_by_analogy": true}, {"formula": "ZrCo", "space_group": "Pm-3m", "share_of_atoms": 0.078, "formation_energy_eV_per_atom": -0.318, "structure_is_from": "the Materials Project"}], "energy_above_that_mixture_meV_per_atom": 35}, "structure": {"cell": {"a": 4.904, "c": 23.775}, "sites": [["Y", "3a", 0, 0, 0], ["Zr", "6c", 0, 0, 0.1413], ["Co", "3b", 0, 0, 0.5], ["Co", "6c", 0, 0, 0.3302], ["Co", "18h", 0.1683, 0.8317, 0.2494]], "relaxed_in": "r²SCAN", "before_relaxation": {"source": "a calculated one from the Alexandria database", "space_group": "R-3m", "cell": {"a": 4.898, "c": 23.847}, "sites": [["Y", "3a", 0, 0, 0], ["Zr", "6c", 0, 0, 0.1396], ["Co", "3b", 0, 0, 0.5], ["Co", "6c", 0, 0, 0.3356], ["Co", "18h", 0.1638, 0.8362, 0.2493]]}}, "notes_on_the_results": {"notes": ["Learned potentials relaxed some other structures of this formula and put them higher, and DFT didn't calculate them, so one may still be lower. The nearest is in space group R3m, and is estimated to lie about 45 meV per atom higher.", "The relaxed crystal is itself among the listed phases, one from Alexandria."]}, "run_times": {"relaxation_and_ground_state": ["The learned potential PET-OMat, first guess at the structure, which DFT may not use (12 atoms): 8 s on 4 vCPUs (AMD EPYC).", "r²SCAN single point, 2 runs (12 atoms, spin-polarised): 29 s (64 k-points) and 41 s (256 k-points, light settings) on 4 vCPUs (AMD EPYC).", "r²SCAN single point, 2 runs (12 atoms, 256 k-points, spin-polarised, light settings): 2.3 to 2.5 min each on 16 vCPUs (AMD EPYC).", "r²SCAN relaxation, 6 runs (spin-polarised): from 22 s (12 atoms, 256 k-points, 7 steps) to 45 s (12 atoms, 256 k-points, 10 steps) on 16 vCPUs (AMD EPYC), summing to 3.4 min.", "r²SCAN single point, 7 runs (12 atoms): from 12 s (256 k-points, light settings) to 34 s (256 k-points, spin-polarised, light settings) on 4 vCPUs (AMD EPYC), summing to 2.6 min.", "r²SCAN single point, 8 runs (spin-polarised): from 11 s (12 atoms, 500 k-points) to 45 s (24 atoms, 338 k-points) on 16 vCPUs (AMD EPYC), summing to 4.0 min.", "r²SCAN single point, with its SCF unconverged (12 atoms, 256 k-points, spin-polarised, light settings): 6.7 min on 4 vCPUs (AMD EPYC).", "r²SCAN single point with band energies (12 atoms, 500 k-points, bands at 150 k-points, spin-polarised): 30 s on 16 vCPUs (AMD EPYC).", "Together these used 4.1 vCPU-hours."]}}